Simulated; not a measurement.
{"formula": "SeS2", "space_group": "P1", "property": "spontaneous polarisation and its reversal", "method": {"name": "r²SCAN+rVV10, with a search for a non-polar structure from which the Berry phase could be followed, at 0 K", "program": "The DFT code, with our own scripts for that search", "known_error": "The error of these figures isn't known, since our tests against measurement counted no such run."}, "notes": ["Of four far references that were found, DFT was given only the one that a learned potential, PET-OMat, chose after relaxing each itself. No value here is the potential's.", "References were sought only in the crystal's primitive cell. An antipolar order that needs a larger cell wasn't tried, and could lie far lower, even below the crystal.", "The search can miss a real ferroelectric, as in our tests it did NaNO₂, which reverses by turning its groups.", "The remaining notes are on the crystal's structure and ground state.", "The gap in r²SCAN+rVV10 is typically 20 to 30% too narrow, by our tests."], "caution": "Some of these results are doubtful; see the notes after them.", "values": {"spontaneous_polarisation_μC_per_cm2": null, "switching_barrier_upper_bound_meV_per_atom": null, "polar_well_depth_upper_bound_meV_per_atom": null, "ideal_switching_field_upper_bound_MV_per_cm": null}, "structure": {"cell": {"a": 4.532, "b": 6.285, "c": 6.257, "alpha": 78.89, "beta": 88.56, "gamma": 69.65}, "sites": [["Se", "1a", 0, 0, 0], ["Se", "1a", 0.0176, 0.0066, 0.3744], ["S", "1a", 0.1636, 0.3077, 0.3815], ["S", "1a", 0.5703, 0.2996, 0.8747], ["S", "1a", 0.7155, 0.5695, 0.7451], ["S", "1a", 0.752, 0.5701, 0.4123]], "relaxed_in": "r²SCAN+rVV10", "starting_structure": "a calculated one from the Alexandria database"}, "ground_state": {"method": "r²SCAN+rVV10", "program": "dft", "energy_above_hull_meV_per_atom": 45, "magnetic_order": "none"}, "notes_on_the_results": {"notes": ["This run failed a check, so its figures are only in these notes, as calculated, and aren't given as values. The non-polar structure that was found is so distant that, without a firm path to it, it says little of the polar well.", "No polarisation or barrier is given. The reference is a non-polar structure halfway to the reversed crystal, but it has no gap, or one under 0.15 eV, in r²SCAN+rVV10 (whose gaps are usually too narrow). Each atom is taken straight to a nearby place of its kind in the reversed copy, so routes on which a group turns far, and most on which layers slide, aren't tried.", "Relaxed with its symmetry held, the reference has space group C2/c, and came out 236 meV per atom above the crystal.", "With its own axes and origin, it has a = 4.947 Å, b = 10.555 Å, c = 5.416 Å and beta = 97.74°, with Se at 4a (0, 0, 0) and S at 8f (0.1438, 0.3286, 0.4942).", "The search found only far references, which take a large shear, or a shift of over 1.2 Å for some atom or 0.56 Å as a root mean square. A real crystal may well not switch by so long a route."]}, "run_times": {"this_property": ["The learned potential PET-OMat, screening of polarisation-switching paths (6 atoms, 4 paths): 19 s on 4 vCPUs (AMD EPYC).", "r²SCAN+rVV10 relaxation, 3 runs (6 atoms): from 14 s (60 k-points, 17 steps) to 29 s (720 k-points, 8 steps) on 16 vCPUs (AMD EPYC), summing to 60 s.", "Together these used 17 vCPU-minutes."]}}